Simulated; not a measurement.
{"formula": "C9H6N12S4Zn4", "space_group": "R3m", "property": "phonon spectrum", "method": {"name": "harmonic phonons by finite displacements in r²SCAN+rVV10", "program": "The DFT code for the forces and phonopy 4.13 for the interpolation, with our own scripts for the force constants and sums", "known_error": "In our tests of r²SCAN on insulators without moments, the highest optical frequency at Γ, without any longitudinal shift, was typically 1.3% from the measured one (91 crystals) and the entropy at 298 K 1.2% (62), with nine in ten within about 6 and 4%, but one soft polar mode was 30% too low."}, "notes": ["The force constants are from frozen waves at 4 distinct wavevectors, on a superlattice that is at least 16 Å across.", "The LO–TO splitting is from Born charges and ε∞ found by perturbation theory with r²SCAN.", "The sums over the modes are given whether or not the crystal survives to each temperature, and leave out anharmonicity and thermal expansion.", "An instability between the calculated wavevectors could be missed, as could a weak one to a uniform strain.", "The Debye temperature is that of a Debye spectrum with the same mean frequency, and can lie far from the usual one, which rests on the sound waves.", "The dispersion's lines are in the reciprocal axes of the conventional cell, and run from Γ up to the wave that doubles the primitive cell. A point with * is interpolated, which is least sure for the lowest branches, and can make a real mode imaginary. At ζ = 0 the longitudinal modes have their shift for that direction. Only the lowest and the highest modes are listed, and … stands for the rest.", "Wavevectors q are in the reciprocal axes of the conventional cell. After ≡ comes the shortest equivalent one.", "The remaining notes are on the crystal's structure and ground state.", "The gap in r²SCAN+rVV10 is typically 20 to 30% too narrow, by our tests."], "caution": "Some of these results are doubtful; see the notes after them.", "values": {"has_imaginary_modes": null, "highest_frequency_cm-1": 3251, "optical_frequencies_at_gamma_cm-1": [15, 15, 76, 76, 76, 90, 90, 92, 98, 102, 102, 107, 126, 126, 143, 143, 148, 149, 158, 161, 161, 164, 185, 185, 189, 189, 217, 217, 219, 220, 220, 226, 232, 248, 261, 284, 284, 304, 304, 320, 320, 324, 344, 344, 379, 476, 476, 476, 477, 481, 481, 665, 676, 676, 683, 689, 689, 865, 870, 870, 870, 874, 882, 882, 885, 885, 1024, 1024, 1024, 1052, 1052, 1052, 1095, 1099, 1099, 1185, 1185, 1186, 1231, 1238, 1238, 1323, 1323, 1325, 1335, 1338, 1338, 1460, 1462, 1462, 1547, 1549, 1549, 2145, 2145, 2149, 3245, 3245, 3246, 3250, 3250, 3251], "frequencies_at_zone_boundary_cm-1": {"q = (1/2, 0, 1/2)": [6, 34, 42, 49, 62, 73, 75, 79, 86, 86, 93, 98, 99, 103, 119, 125, 127, 130, 133, 141, 147, 157, 161, 164, 170, 171, 180, 193, 200, 210, 212, 217, 221, 232, 236, 238, 250, 275, 284, 287, 287, 299, 316, 320, 330, 345, 356, 376, 476, 477, 478, 478, 479, 481, 673, 674, 674, 684, 688, 689, 869, 869, 870, 872, 872, 876, 879, 887, 891, 1024, 1024, 1025, 1052, 1052, 1052, 1097, 1099, 1100, 1185, 1186, 1186, 1232, 1236, 1237, 1323, 1323, 1324, 1336, 1337, 1338, 1460, 1462, 1462, 1548, 1549, 1551, 2141, 2145, 2159, 3245, 3246, 3246, 3250, 3251, 3251], "q = (0, 1/2, 1) ≡ (1/2, 1/2, 0)": [27, 46, 49, 56, 66, 72, 73, 75, 86, 88, 90, 92, 104, 108, 121, 123, 124, 132, 137, 142, 151, 154, 164, 166, 168, 169, 179, 182, 191, 207, 212, 223, 224, 231, 236, 241, 246, 279, 283, 286, 287, 295, 316, 322, 333, 354, 356, 371, 477, 477, 478, 479, 479, 480, 668, 673, 678, 686, 687, 687, 866, 868, 870, 871, 872, 879, 880, 888, 890, 1023, 1024, 1025, 1052, 1052, 1052, 1096, 1099, 1102, 1185, 1186, 1188, 1234, 1234, 1237, 1322, 1324, 1325, 1336, 1337, 1339, 1460, 1462, 1462, 1547, 1549, 1553, 2138, 2144, 2168, 3245, 3246, 3246, 3250, 3250, 3251], "q = (0, 0, 3/2) ≡ (0, 1, 1/2)": [54, 54, 56, 56, 60, 68, 69, 69, 73, 81, 98, 103, 103, 114, 114, 127, 127, 137, 142, 146, 146, 164, 164, 168, 168, 169, 183, 183, 194, 197, 208, 208, 224, 224, 232, 243, 248, 284, 284, 288, 288, 298, 316, 316, 343, 356, 356, 365, 476, 476, 479, 480, 480, 480, 671, 671, 681, 685, 685, 687, 869, 869, 871, 871, 871, 878, 878, 881, 897, 1023, 1023, 1025, 1052, 1052, 1052, 1096, 1096, 1103, 1185, 1185, 1188, 1234, 1234, 1236, 1321, 1325, 1325, 1336, 1336, 1340, 1460, 1462, 1462, 1548, 1548, 1555, 2136, 2136, 2170, 3245, 3246, 3246, 3250, 3250, 3250]}, "dispersion_cm-1": {"(ζ, 0, 0)": {"ζ = 0": [0, 0, 0, 15, 18, 76, 76, 77, 90, 92, 94, 97, 102, 103, 107, 126, 126, 143, 143, "…", 3245, 3246, 3246, 3250, 3250, 3251], "ζ = 3/4*": [40, 42, 51, 57, 64, 70, 72, 77, 84, 87, 89, 90, 101, 112, 116, "…", 3245, 3246, 3246, 3250, 3250, 3251], "ζ = 3/2": [27, 46, 49, 56, 66, 72, 73, 75, 86, 88, 90, 92, 104, 108, 121, "…", 3246, 3246, 3250, 3250, 3251]}, "(ζ, ζ, 0)": {"ζ = 0": [0, 0, 0, 15, 18, 76, 76, 77, 90, 92, 94, 97, 102, 103, 107, 126, 126, 143, 143, "…", 3245, 3246, 3246, 3250, 3250, 3251], "ζ = 1/3*": [23, 37, 41, 51, 66, 71, 75, 80, 83, 87, 91, 95, 100, 108, 119, "…", 3246, 3246, 3250, 3250, 3251], "ζ = 1/2": [27, 46, 49, 56, 66, 72, 73, 75, 86, 88, 90, 92, 104, 108, 121, "…", 3246, 3246, 3250, 3250, 3251]}, "(0, 0, ζ)": {"ζ = 0": [0, 0, 0, 15, 15, 76, 76, 82, 90, 90, 92, 97, 102, 102, 108, 126, 126, 143, 143, 148, 150, 158, 161, 161, "…", 2154, 3245, 3245, 3246, 3250, 3250, 3251], "ζ = 3/4*": [41, 41, 56, 56, 58, 68, 68, 75, 85, 85, 88, 92, 110, 110, 110, 120, 128, 128, 139, 140, 140, 165, 165, "…", 2142, 2142, 2164, 3246, 3246, 3246, 3250, 3250, 3251], "ζ = 3/2": [54, 54, 56, 56, 60, 68, 69, 69, 73, 81, 98, 103, 103, 114, 114, 127, 127, 137, 142, 146, 146, 164, 164, "…", 2170, 3245, 3246, 3246, 3250, 3250, 3250]}}, "density_of_states": {"bin_width_cm-1": 200, "percent_of_modes": [28, 18, 6, 6, 9, 11, 9, 6, 0, 0, 3, 0, 0, 0, 0, 0, 6]}, "mean_frequency_cm-1": 792, "mean_frequency_by_element_cm-1": {"Zn": 179, "C": 855, "N": 698, "H": 1663, "S": 242}, "debye_temperature_of_the_mean_frequency_K": 1520, "widest_gap_cm-1": 1075, "branch_groups": [{"branches": 37, "range_cm-1": [0, 250], "kinetic_energy_percent": {"N": 35, "Zn": 26, "S": 20, "C": 17}}, {"branches": 5, "range_cm-1": [261, 306], "kinetic_energy_percent": {"N": 37, "Zn": 23, "C": 18, "S": 17}}, {"branches": 5, "range_cm-1": [315, 356], "kinetic_energy_percent": {"S": 32, "N": 26, "Zn": 24, "C": 15}}, {"branches": 1, "range_cm-1": [365, 380], "kinetic_energy_percent": {"S": 69, "Zn": 13, "N": 10}}, {"branches": 6, "range_cm-1": [476, 481], "kinetic_energy_percent": {"C": 75, "N": 19}}, {"branches": 6, "range_cm-1": [665, 689], "kinetic_energy_percent": {"N": 56, "C": 23, "H": 20}}, {"branches": 9, "range_cm-1": [865, 897], "kinetic_energy_percent": {"H": 46, "C": 27, "N": 16, "S": 11}}, {"branches": 3, "range_cm-1": [1023, 1025], "kinetic_energy_percent": {"N": 55, "C": 34}}, {"branches": 3, "range_cm-1": [1052, 1052], "kinetic_energy_percent": {"N": 67, "C": 28}}, {"branches": 3, "range_cm-1": [1095, 1103], "kinetic_energy_percent": {"N": 67, "H": 21, "C": 13}}, {"branches": 3, "range_cm-1": [1185, 1188], "kinetic_energy_percent": {"H": 43, "N": 42, "C": 15}}, {"branches": 3, "range_cm-1": [1231, 1238], "kinetic_energy_percent": {"H": 69, "N": 26}}, {"branches": 3, "range_cm-1": [1321, 1325], "kinetic_energy_percent": {"C": 46, "N": 46}}, {"branches": 3, "range_cm-1": [1335, 1340], "kinetic_energy_percent": {"N": 52, "C": 35, "H": 13}}, {"branches": 3, "range_cm-1": [1460, 1462], "kinetic_energy_percent": {"C": 43, "N": 43, "H": 14}}, {"branches": 3, "range_cm-1": [1547, 1555], "kinetic_energy_percent": {"C": 56, "N": 24, "H": 19}}, {"branches": 3, "range_cm-1": [2136, 2170], "kinetic_energy_percent": {"C": 59, "N": 41}}, {"branches": 6, "range_cm-1": [3245, 3251], "kinetic_energy_percent": {"H": 91}}], "zero_point_energy_meV_per_atom": 147.3, "vibrational_free_energy_meV_per_atom": {"50 K": 147, "100 K": 145, "200 K": 136, "298 K": 122, "600 K": 51, "1000 K": -86}, "vibrational_entropy_J_per_K_mol_atoms": {"50 K": 2.0, "100 K": 5.6, "200 K": 11.7, "298 K": 16.5, "600 K": 27.6, "1000 K": 37.9}, "isochoric_heat_capacity_J_per_K_mol_atoms": {"50 K": 3.4, "100 K": 6.9, "200 K": 10.8, "298 K": 13.3, "600 K": 18.5, "1000 K": 21.4}, "isochoric_specific_heat_at_298_K_J_per_g_K": 0.694, "mean_on_site_force_constant_N_per_m": {"Zn": 169, "C": 845, "N": 649, "H": 234, "S": 215}, "rms_displacement_along_one_axis_at_298_K_Å": null, "rms_displacement_along_one_axis_at_0_K_Å": null, "rms_displacement_by_axis_at_298_K_Å": null}, "structure": {"cell": {"a": 13.964, "c": 8.089}, "sites": [["Zn", "3a", 0, 0, 0], ["Zn", "9b", 0.0812, 0.9188, 0.4363], ["C", "9b", 0.1228, 0.8772, 0.8883], ["C", "18c", 0.1113, 0.3744, 0.2948], ["N", "9b", 0.0763, 0.9237, 0.9304], ["N", "9b", 0.1561, 0.8439, 0.3381], ["N", "18c", 0.1856, 0.4692, 0.2292], ["H", "18c", 0.0257, 0.3508, 0.3121], ["S", "3a", 0, 0, 0.2904], ["S", "9b", 0.1862, 0.8138, 0.8251]], "relaxed_in": "r²SCAN+rVV10", "starting_structure": "a measured one from the Crystallography Open Database"}, "ground_state": {"method": "r²SCAN+rVV10", "program": "dft", "energy_above_hull_meV_per_atom": 216, "magnetic_order": "none"}, "notes_on_the_results": {"notes": ["The mode of 6 cm⁻¹ at q = (1/2, 0, 1/2) is within the calculation's noise of zero, and so might be imaginary.", "The optical frequencies at Γ are without the shift of the longitudinal modes, which takes none above the highest.", "The zone's boundary is listed only where a wave doubles the cell. The softest mode there has 37% of its kinetic energy on Zn, 26% on S, 25% on N and 11% on C, and moves the atoms mostly perpendicular to c. N moves furthest.", "A mode at Γ or on the zone's boundary is too soft, beside the calculation's noise, to be sure of its frequency or that it's real, so the displacements are unsettled and may be far off, and the sums at 50 to 200 K are less sure than the rest."]}, "run_times": {"this_property": ["r²SCAN+rVV10 single point (35 atoms, 32 k-points): 29 s on 4 vCPUs (AMD EPYC).", "r²SCAN+rVV10 single point, 175 runs: from 9 s (35 atoms, 32 k-points) to 28 s (70 atoms, 16 k-points) on 16 vCPUs, summing to 54 min.", "r²SCAN DFPT permittivity and Born charges with their ground state (35 atoms, 3×3×3 k-mesh, further k-points of its own for the field's response): 29 s on 16 vCPUs (AMD EPYC).", "phonopy, phonon spectrum and thermal properties from given force constants (35 atoms): 6 s on 4 vCPUs (AMD EPYC).", "phonopy, phonon density of states from given force constants (35 atoms): 4 s on 4 vCPUs (AMD EPYC).", "phonopy, phonon dispersion from given force constants (35 atoms): 2 s on 4 vCPUs (AMD EPYC).", "Together these used 15 vCPU-hours."]}}